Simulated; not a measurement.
{"formula": "TiGeO4", "space_group": "Cmmm", "property": "point defect", "of": {"defect": "Ti on Ge's site"}, "method": {"name": "HSE06 supercell at one k-point, with the atoms held where r²SCAN left them after a search in PBEsol, and corrected for its size", "program": "VASP 6.6.1, with our DFT code for the band gap and the permittivities, and pydefect 0.10.1 for the correction", "known_error": "This sort of defect wasn't checked systematically, but donors' levels deeper than 0.1 eV were 0.3 eV from measured ones on average, and anion vacancies' 0.5 eV; it binds localised holes less deeply than our study in r²SCAN, by up to 2 eV in the widest gaps."}, "notes": ["Charges from +2 to −2 were calculated, in a supercell of 78 atoms whose images lie 9.5 Å apart. There, at one mean-value k-point, away from Γ, VASP relaxed 16 defect structures with PBEsol, and then, with r²SCAN, the best at each charge that the defect held. A relaxation stops, often at its first step in the second functional, once it is predicted to gain under 4 meV more in the first or 8 meV in the second, and that gain is counted. One that runs out of steps may have up to 50 meV left. The size correction (after Kumagai and Oba) uses a static permittivity of 23 to 109 by axis.", "Where Ti has a partly filled d or f shell, its levels are less sure, since its structures and spins come from semilocal functionals, and a hybrid too can misplace such a shell.", "An electron that might trap itself beside it wasn't sought. Only the nearest neighbours are listed, so longer bonds may be left out.", "The remaining notes are on the crystal's structure and ground state.", "The gap in r²SCAN is typically 20 to 30% too narrow, by our tests."], "caution": "Some of these results are doubtful; see the notes after them.", "structure": {"cell": {"a": 6.384, "b": 6.42, "c": 2.894}, "sites": [["Ti", "2a", 0, 0, 0], ["Ge", "2c", 0.5, 0, 0.5], ["O", "4h", 0.2002, 0, 0.5], ["O", "4i", 0, 0.3098, 0]], "relaxed_in": "r²SCAN", "starting_structure": "a calculated one, made by putting other elements into a structure from the Materials Project or the Crystallography Open Database and relaxing it with the learned potential PET-OMat"}, "values": {"host_band_gap_eV": 2.9, "stable_charges": [1, 0], "transition_levels": [{"charges": "+1/0", "above_valence_band_eV": 0.07, "below_conduction_band_eV": 2.82}]}, "ground_state": {"method": "r²SCAN", "program": "our DFT code", "energy_above_hull_meV_per_atom": 15, "magnetic_order": "none"}, "notes_on_the_results": {"notes": ["VASP then ran HSE06 on two of the defect's structures and on the perfect cell, with the atoms held. Those are the states that were stable in r²SCAN or might become so, with any other spin that lay lowest in PBEsol but that neither of the two could hold, and the hybrid hasn't tested any other charge. The valence-band top is the perfect cell's highest level, moved by r²SCAN's step from its k-point to the true top, and the gap of 2.9 eV is HSE06's by our DFT code.", "As the Fermi level rises through the gap, the defect's charge goes from +1 to 0. (+1/0) lies 0.07 eV above the valence-band top and 2.82 eV below the conduction-band bottom. No negative state was found to be stable in the gap.", "Counting from the valence-band top, the study from r²SCAN's energies, in the same gap, has (+1/0) at 0.08 eV. That study's energy at a charge of +1 isn't plain r²SCAN's, whose self-interaction tends to spread a carrier. The trapped hole's energy is taken from its orbital, as calculated in the same structure without that carrier.", "At a charge of 0, it has 6 O at 1.96 Å, where Ge had 6 O at 1.90 Å. At a charge of +1, with one unpaired electron and 63% of the atoms' spin on one O, it has 6 O at 1.84 to 2.14 Å, where Ge had 6 O at 1.90 Å.", "At a charge of +1, HSE06 leaves a force of 1.0 eV/Å, net of any in the perfect cell, on an atom, so that state might gain up to some tenths of an eV by relaxing.", "The level (+1/0) lies so near the valence-band top that the charge +1 may not be stable. In such a compound of Ti, HSE06's gap may be too wide as well as too narrow, and the levels' depths err with it."]}, "run_times": {"this_property": ["Our DFT code, r²SCAN single point (6 atoms, 144 k-points): 5 s on 4 vCPUs (Intel Xeon 6975P-C).", "Our DFT code, HSE06 single point with band energies (6 atoms, 200 k-points, bands at 1 k-point): 20 s on 16 vCPUs (Intel Xeon).", "Our DFT code, r²SCAN single point with band energies (6 atoms, 432 k-points, bands at 4 k-points): 5 s on 4 vCPUs (AMD EPYC 9R45).", "Our DFT code, r²SCAN DFPT Γ-point phonons, permittivity and Born charges with their ground state (6 atoms, 252 k-points, further k-points of its own for the field's response): 43 s on 4 vCPUs (Intel Xeon 6975P-C).", "Our DFT code, r²SCAN DFPT Γ-point phonons with their ground state (6 atoms, 1,000 k-points): 91 s on 4 vCPUs (Intel Xeon Platinum 8488C).", "pydefect, finite-size charge corrections, 18 runs: 2 to 5 s each on 4 vCPUs, summing to 52 s.", "Its runs, timed or not, include those on the perfect crystal, and the semilocal search for the defect's structures."]}}